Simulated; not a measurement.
{"material": "amorphous SiO₂/largely crystalline HfO₂ with an oxide layer of 50% C and 50% Ta", "family": "dipole layers between amorphous silica and largely crystalline hafnia", "design": {"dopant": "Ta", "codopant": "C", "share": 50}, "added_cations_1e14_per_cm2": {"C": 3.63, "Ta": 3.63}, "method": "Learned potentials made this structure. NEP89 quenched the two films, and PET-MAD relaxed them, and then, with every mass set to 25 u, melted the middle of the stack at 5000 K, held it at 3200 K for 4.5 ps, cooled it to 1400 K in 9 ps and then to 100 K, and relaxed it. r²SCAN at 500 eV (PAW, Γ point, dipole correction) then relaxed it for up to 12 steps, towards 0.12 eV/Å. Atoms tagged 0 stayed where the potentials put them, and those tagged 2 moved as one body. The undoped stacks' and crystalline oxides' values were calculated beforehand in the DFT code, with the same PAW files. A threshold shift is the vacuum step of a blank, which is the same stack with a layer of HfO₂, less this stack's. In trials with C alone, no chain of bonds joined the silica to the hafnia in 12 of 16 cells. The shift of such a cell is that of two separate faces with the oxide between them, and not of a bonded gate stack. About half of the carbon was free CO₂.", "check_against_measurements": "This method missed its check: for six elements, differences between mean shifts were 0.32 V off, where 0.25 was allowed and predicting no change gives 0.44. That supports a large change's direction, and not its size. The other quantities are unchecked.", "limits": "There is no silicon channel, gate metal or fixed charge, and the layer was put at the interface by hand. The potentials have no explicit long-range electrostatics. PET-MAD's energies favour large dipoles more than r²SCAN's do, so it probably exaggerates differences between layers. The slab's free faces can set its gap. The melt's height is fixed by an assumed volume for each oxide, which the added thickness mostly repeats.", "note": "This is one small glass. Its step scatters from glass to glass by 0.6 to 1.2 V, depending on the layer, so only the mean of many is a prediction. A state's shares are as the DFT code divides it among the atoms, and another division would give other shares.", "zero_of_the_shifts": "The blank only adds HfO₂ to HfO₂, which should shift nothing, yet its vacuum step lies 0.26 ± 0.05 V from that of the stack with no layer, for an unknown cause. So the zero of these shifts is unsure by about that much, and those from the blank were mostly more negative than the measured ones.", "threshold_shift_of_all_cells_V": {"mean": -0.28, "standard_error": 0.088, "cells": 122, "mean_from_the_stack_with_no_layer": -0.017}, "r2SCAN": {"vacuum_step_hafnia_less_silica_eV": -0.146, "slab_gap_eV": 3.543, "highest_filled_state_shares": {"O": 0.95, "Si": 0.0, "Hf": 0.04, "C": 0.0, "Ta": 0.01}, "lowest_empty_state_shares": {"O": 0.37, "Si": 0.02, "Hf": 0.03, "C": 0.02, "Ta": 0.56}, "threshold_shift_V": -0.602, "largest_force_left_eV_per_angstrom": 0.332, "dopants": {"C": {"effective_coordination_number": 2.0, "oxygen_bond_angstrom": 1.162, "share_of_its_oxygens_on_Si": 0.0, "share_of_its_oxygens_on_Hf": 0.0}, "Ta": {"effective_coordination_number": 4.8, "oxygen_bond_angstrom": 1.926, "share_of_its_oxygens_on_Si": 0.12, "share_of_its_oxygens_on_Hf": 0.71}}, "Si_O_Si_bridges": 47, "oxygens_on_one_Si": 2, "O_O_bonds": 0}, "structure_from_the_learned_potentials": {"cell_angstrom": [10.5, 10.5, 30.0], "elements": "O Si Si O Si Si O O O O O O O O Si Si O Si O O Si O Si O O O O O O O O O Si Si Si Si O Si O O O O O O O O O Si Si Si O O Si O Si Si Si O O Si O Si O O O O O O O O Si O O O O Hf O Hf Hf O O Hf O O Hf O O O O O O O O O Hf O O O O Hf Hf O Hf Hf Hf O O Hf O Hf O O Hf Hf Hf O Hf O Hf Hf O Hf O O O O O O O O O O O O Hf O O Hf O O Hf Hf O O C O O O O Ta O Ta C C O O O Ta O O Ta O O O O O O O C O", "tags": "00111101010010011110101010000111100000111001111110000100010111100000100121211221211121122222111212121221122221222221121211111112212111122221121211111111111111111111111111", "positions_angstrom": [[3.792, 8.636, 7.709], [7.759, 6.128, 5.976], [9.851, 1.059, 9.442], [5.419, 9.694, 12.141], [0.1, 8.653, 9.032], [1.489, 8.6, 11.913], [2.529, 9.743, 5.78], [4.007, 5.244, 9.904], [0.84, 8.974, 7.583], [9.692, 7.33, 9.019], [9.82, 1.981, 8.111], [0.315, 0.647, 6.092], [1.072, 8.43, 10.348], [5.934, 2.507, 5.686], [5.158, 8.145, 8.45], [5.997, 0.671, 11.861], [8.059, 3.519, 11.898], [3.22, 1.068, 9.134], [4.773, 1.656, 12.209], [5.305, 6.587, 8.068], [0.797, 1.062, 12.017], [7.894, 6.068, 7.587], [4.562, 5.162, 11.427], [7.062, 10.428, 5.64], [6.475, 3.144, 9.718], [6.581, 5.103, 5.528], [7.075, 1.338, 7.838], [5.059, 8.904, 5.402], [7.426, 7.683, 5.567], [5.026, 8.249, 10.044], [3.142, 8.672, 12.027], [6.226, 0.629, 10.259], [7.328, 4.222, 10.614], [0.003, 4.905, 6.115], [1.467, 10.311, 6.865], [2.9, 5.617, 5.909], [6.392, 8.9, 7.708], [5.436, 4.038, 5.993], [3.782, 3.922, 12.101], [4.123, 6.289, 12.508], [8.669, 1.571, 10.396], [0.161, 3.307, 5.962], [8.515, 2.015, 5.789], [6.185, 5.168, 11.291], [0.852, 9.998, 12.445], [0.682, 1.201, 10.391], [3.082, 2.343, 10.137], [8.536, 1.979, 11.957], [6.096, 1.695, 9.049], [7.073, 1.446, 6.219], [10.377, 5.223, 7.714], [4.625, 1.343, 8.417], [3.629, 8.592, 6.073], [8.509, 5.005, 9.799], [6.535, 8.962, 6.069], [9.963, 1.967, 6.492], [4.356, 5.309, 8.333], [2.136, 1.819, 12.511], [9.2, 5.596, 5.394], [3.427, 2.415, 11.726], [3.421, 10.31, 10.16], [4.29, 9.262, 11.055], [9.664, 9.971, 9.204], [1.372, 5.433, 5.441], [4.016, 4.548, 5.322], [2.956, 5.472, 7.534], [5.168, 4.098, 7.608], [2.117, 0.875, 7.938], [9.964, 1.728, 12.68], [3.246, 7.139, 5.501], [9.157, 5.873, 8.567], [7.362, 1.068, 12.624], [4.239, 7.474, 24.678], [0.633, 6.405, 20.722], [0.742, 10.288, 24.633], [7.755, 8.048, 19.037], [4.235, 3.92, 21.035], [0.741, 3.668, 23.143], [4.242, 8.92, 23.156], [0.687, 1.26, 20.759], [5.993, 5.083, 22.662], [2.573, 5.338, 20.572], [7.756, 9.188, 20.901], [0.277, 9.727, 15.926], [4.24, 3.667, 23.145], [9.341, 6.758, 18.95], [4.114, 7.388, 17.36], [5.993, 10.333, 22.672], [0.74, 5.034, 24.618], [7.738, 10.287, 24.633], [7.743, 5.034, 24.618], [2.491, 5.082, 22.662], [4.36, 6.573, 20.677], [0.678, 9.181, 20.984], [5.985, 0.067, 20.515], [7.738, 2.23, 24.674], [0.915, 7.101, 17.286], [7.738, 7.474, 24.677], [4.768, 3.22, 17.13], [5.99, 6.33, 24.248], [0.58, 7.856, 19.183], [4.239, 2.228, 24.676], [0.741, 8.921, 23.158], [2.414, 0.211, 20.55], [7.808, 2.635, 19.359], [2.491, 2.553, 22.861], [9.491, 7.807, 22.867], [7.741, 8.921, 23.157], [9.489, 10.334, 22.677], [5.956, 5.348, 20.62], [5.99, 7.807, 22.865], [2.49, 10.334, 22.674], [9.49, 6.328, 24.248], [9.489, 1.086, 24.257], [2.49, 6.329, 24.248], [2.412, 9.359, 19.034], [9.306, 5.506, 20.566], [0.741, 2.23, 24.673], [9.519, 0.047, 20.511], [5.99, 1.082, 24.255], [2.374, 1.871, 18.99], [2.207, 5.672, 17.325], [7.518, 6.586, 20.602], [2.408, 6.789, 19.146], [9.451, 3.97, 19.354], [9.453, 9.255, 18.929], [6.038, 1.462, 19.009], [9.49, 2.555, 22.863], [4.245, 10.286, 24.63], [1.074, 4.052, 17.853], [4.242, 5.033, 24.619], [3.317, 4.568, 18.83], [5.847, 9.017, 19.134], [1.08, 3.831, 20.826], [4.006, 8.12, 19.348], [9.491, 5.082, 22.661], [5.989, 2.554, 22.862], [7.739, 3.669, 23.144], [2.491, 7.808, 22.866], [4.201, 1.211, 20.666], [4.283, 2.709, 19.204], [2.49, 1.084, 24.256], [4.161, 9.259, 21.056], [0.741, 7.474, 24.677], [0.794, 4.029, 13.984], [6.074, 3.94, 19.201], [2.286, 8.786, 15.263], [3.19, 1.074, 15.49], [1.41, 7.456, 13.066], [3.206, 7.094, 13.938], [0.915, 4.513, 12.936], [0.615, 2.797, 19.224], [9.045, 6.57, 13.065], [1.259, 9.232, 15.608], [0.684, 3.548, 15.03], [7.675, 3.982, 21.065], [4.743, 7.829, 14.763], [5.741, 7.272, 16.411], [9.096, 7.227, 12.107], [5.376, 0.342, 15.751], [6.216, 4.348, 17.228], [6.131, 5.554, 15.698], [6.27, 6.179, 18.189], [7.188, 8.256, 16.96], [7.677, 3.276, 17.31], [9.607, 1.565, 18.896], [8.974, 5.913, 14.014], [7.805, 1.186, 20.784], [4.288, 0.723, 15.626], [2.761, 5.893, 15.24]]}, "structure_after_r2SCAN": {"cell_angstrom": [10.5, 10.5, 30.0], "elements": "O Si Si O Si Si O O O O O O O O Si Si O Si O O Si O Si O O O O O O O O O Si Si Si Si O Si O O O O O O O O O Si Si Si O O Si O Si Si Si O O Si O Si O O O O O O O O Si O O O O Hf O Hf Hf O O Hf O O Hf O O O O O O O O O Hf O O O O Hf Hf O Hf Hf Hf O O Hf O Hf O O Hf Hf Hf O Hf O Hf Hf O Hf O O O O O O O O O O O O Hf O O Hf O O Hf Hf O O C O O O O Ta O Ta C C O O O Ta O O Ta O O O O O O O C O", "tags": "00111101010010011110101010000111100000111001111110000100010111100000100121211221211121122222111212121221122221222221121211111112212111122221121211111111111111111111111111", "positions_angstrom": [[3.792, 8.636, 7.709], [7.759, 6.128, 5.976], [9.796, 1.076, 9.446], [5.37, 9.682, 12.119], [0.025, 8.696, 8.979], [1.369, 8.706, 11.813], [2.529, 9.743, 5.78], [3.975, 5.198, 9.875], [0.84, 8.974, 7.583], [9.656, 7.348, 9.0], [9.82, 1.981, 8.111], [0.315, 0.647, 6.092], [1.016, 8.557, 10.256], [5.934, 2.507, 5.686], [5.158, 8.145, 8.45], [5.936, 0.667, 11.872], [7.992, 3.534, 11.892], [3.214, 1.085, 9.13], [4.676, 1.611, 12.201], [5.305, 6.587, 8.068], [0.736, 1.16, 12.009], [7.894, 6.068, 7.587], [4.54, 5.185, 11.391], [7.062, 10.428, 5.64], [6.458, 3.163, 9.703], [6.581, 5.103, 5.528], [7.075, 1.338, 7.838], [5.059, 8.904, 5.402], [7.426, 7.683, 5.567], [4.99, 8.252, 10.037], [3.025, 8.719, 11.963], [6.194, 0.649, 10.27], [7.3, 4.249, 10.602], [0.003, 4.905, 6.115], [1.467, 10.311, 6.865], [2.9, 5.617, 5.909], [6.392, 8.9, 7.708], [5.436, 4.038, 5.993], [3.825, 3.933, 12.104], [3.995, 6.363, 12.325], [8.613, 1.576, 10.399], [0.161, 3.307, 5.962], [8.515, 2.015, 5.789], [6.162, 5.224, 11.238], [0.824, 10.1, 12.421], [0.626, 1.233, 10.379], [3.061, 2.359, 10.127], [8.461, 1.994, 11.962], [6.092, 1.703, 9.053], [7.073, 1.446, 6.219], [10.377, 5.223, 7.714], [4.625, 1.343, 8.417], [3.629, 8.592, 6.073], [8.5, 5.016, 9.797], [6.535, 8.962, 6.069], [9.963, 1.967, 6.492], [4.356, 5.309, 8.333], [2.049, 1.959, 12.492], [9.2, 5.596, 5.394], [3.385, 2.451, 11.722], [3.396, 10.322, 10.136], [4.236, 9.266, 11.038], [9.581, 10.005, 9.125], [1.372, 5.433, 5.441], [4.016, 4.548, 5.322], [2.956, 5.472, 7.534], [5.168, 4.098, 7.608], [2.117, 0.875, 7.938], [9.896, 1.793, 12.675], [3.246, 7.139, 5.501], [9.157, 5.873, 8.567], [7.294, 1.083, 12.628], [3.708, 7.778, 24.184], [0.162, 6.694, 20.18], [0.21, 10.592, 24.14], [7.299, 8.378, 18.633], [3.708, 4.22, 20.53], [0.21, 3.973, 22.65], [3.71, 9.224, 22.662], [0.148, 1.562, 20.297], [5.462, 5.388, 22.168], [2.064, 5.652, 20.08], [7.28, 9.489, 20.453], [0.066, 10.008, 15.629], [3.709, 3.972, 22.652], [8.832, 7.046, 18.488], [3.82, 8.052, 16.874], [5.462, 10.637, 22.178], [0.209, 5.338, 24.125], [7.207, 10.592, 24.139], [7.212, 5.339, 24.125], [1.96, 5.386, 22.169], [3.85, 6.852, 20.144], [0.171, 9.483, 20.5], [5.448, 0.369, 20.044], [7.207, 2.534, 24.18], [0.344, 7.276, 16.775], [7.207, 7.779, 24.183], [4.191, 3.464, 16.625], [5.458, 6.634, 23.755], [0.097, 8.129, 18.651], [3.707, 2.532, 24.183], [0.21, 9.226, 22.665], [1.874, 0.482, 20.063], [7.262, 2.915, 18.856], [1.96, 2.858, 22.367], [8.96, 8.111, 22.373], [7.209, 9.225, 22.664], [8.958, 10.638, 22.183], [5.448, 5.625, 20.13], [5.458, 8.111, 22.372], [1.959, 10.639, 22.18], [8.959, 6.633, 23.755], [8.958, 1.391, 23.764], [1.959, 6.634, 23.755], [1.864, 9.628, 18.536], [8.808, 5.777, 20.07], [0.209, 2.534, 24.179], [9.0, 0.338, 20.044], [5.459, 1.387, 23.762], [1.828, 2.107, 18.522], [1.543, 5.755, 16.853], [7.008, 6.861, 20.124], [1.944, 7.048, 18.552], [8.916, 4.246, 18.849], [8.979, 9.549, 18.463], [5.487, 1.742, 18.52], [8.958, 2.859, 22.369], [3.713, 10.59, 24.136], [0.447, 4.152, 17.235], [3.71, 5.338, 24.125], [2.667, 4.767, 18.344], [5.383, 9.308, 18.725], [0.524, 4.139, 20.32], [3.493, 8.428, 18.842], [8.96, 5.386, 22.167], [5.457, 2.859, 22.368], [7.208, 3.973, 22.65], [1.96, 8.112, 22.372], [3.664, 1.506, 20.196], [3.727, 2.967, 18.73], [1.959, 1.389, 23.762], [3.612, 9.563, 20.553], [0.209, 7.778, 24.184], [0.192, 4.638, 13.117], [5.511, 4.223, 18.679], [1.985, 8.895, 14.955], [3.076, 1.025, 15.331], [1.187, 7.481, 12.836], [3.005, 7.2, 13.702], [0.394, 4.747, 11.973], [0.063, 3.037, 18.759], [8.651, 7.64, 12.854], [1.0, 9.416, 15.313], [-0.001, 4.512, 14.255], [7.137, 4.268, 20.55], [4.466, 8.117, 14.359], [5.412, 7.567, 16.057], [8.844, 8.411, 11.997], [5.372, 0.707, 15.224], [5.653, 4.572, 16.712], [5.677, 5.82, 15.232], [5.715, 6.428, 17.695], [6.867, 8.555, 16.554], [7.122, 3.51, 16.794], [9.062, 1.832, 18.416], [8.454, 6.868, 13.695], [7.268, 1.481, 20.283], [4.227, 0.879, 15.286], [2.523, 6.014, 15.006]]}, "run_times": ["melt and quench of 2 cells with the learned potential PET-MAD, 64 runs (170 atoms): 2,721 to 7,234 s each on 4 vCPUs (AMD EPYC, Intel Xeon).", "r²SCAN relaxation, 125 runs (170 atoms): 143 to 1,451 s each on 16 vCPUs (AMD EPYC, Intel Xeon).", "HSE06 single point, 4 runs (170 atoms): 526 to 774 s each on 16 vCPUs (AMD EPYC, Intel Xeon)."]}